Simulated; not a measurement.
{"material": "amorphous Hf₀.₇Ta₀.₃O₂.₁₅ on Si₃Ge", "family": "amorphous insulators on silicon, germanium and other cubic channels", "design": {"channel": "Si3Ge", "host": "Hf", "guest": "Ta", "share": 0.3, "nitrogen": 0}, "what": "one cell of amorphous Hf₀.₇Ta₀.₃O₂.₁₅", "formula": "Hf23Ta10O71", "method": "Quenched from the melt with the learned potential PET-MAD, which also gave the vibrations, and relaxed with its cell in r²SCAN (our DFT code). The gap with vibrations is from one snapshot, so its difference from the gap at rest is noisy. A gap is at Γ. It passes over one filled level for every 20 anions, and up to as many empty ones that are spread over fewer than ten atoms. The optical permittivity is from r²SCAN in VASP.", "check_against_measurements": {"summary": "This method failed its check, against internal photoemission from one group on 12 channels and photoemission from seven groups on silicon. Between channels, a change in the insulator's conduction edge over the channel's valence edge was 0.68 eV off (root mean square), where 0.5 was allowed and predicting no change gives 0.70. A change of insulator was 0.69 eV off for electrons, against 0.64, and 0.87 for holes, against 0.92. Without silica, both were about twice as far off as predicting no change. Against internal photoemission, the conduction edges of insulators other than silica lay 0.5 eV too low on silicon, on average, and 0.5 eV too high on germanium. Barriers for holes were 0.7 eV too high on average, and Al₂O₃'s and HfO₂'s on silicon 0.9 to 2.3 eV too high. Nine of the alloy channels weren't compared, SiGe among them. The channel's gap, which the barrier for electrons subtracts, is unchecked, as are the density, the permittivity and the bonds.", "properties": {}}, "caveats": ["By our own rule, a cell is partly crystallised if its cations' strongest Bragg peak is over half a perfect crystal's. Glassy ones have 0.15 to 0.4 of it, and some lie between.", "The hybrid's gaps of these glasses can miss those of real films by about 2 eV either way. Silica's is 9.9 eV against a measured 8.9 (Afanas'ev and Stesmans, 2000)."], "quench_ps": 13.8, "partly_crystallised": false, "density_g_cm3": 8.583, "optical_permittivity_zz": 4.24, "gap_ev": {"r2scan": 4.232, "hse06": 5.229, "dielectric_dependent_pbe0": 5.868, "dielectric_dependent_pbe0_with_vibrations": 5.892}, "cations": {"Hf": {"anions_around": 6.174, "median_bond_angstrom": 2.094}, "Ta": {"anions_around": 5.8, "median_bond_angstrom": 1.974}}, "largest_force_left_ev_angstrom": 0.05, "structure_from_learned_potential": {"lattice_angstrom": [[11.122, 0.0, 0.0], [0.0, 11.122, 0.0], [0.0, 0.0, 11.122]], "sites_fractional": [["O", 0.9136, 0.1447, 0.8945], ["Hf", 0.65, 0.4996, 0.2068], ["Hf", 0.6188, 0.8742, 0.627], ["O", 0.328, 0.5254, 0.6368], ["Hf", 0.4807, 0.5997, 0.6067], ["O", 0.8731, 0.7869, 0.044], ["O", 0.2492, 0.2796, 0.569], ["Hf", 0.7378, 0.1226, 0.8299], ["O", 0.3425, 0.057, 0.2888], ["O", 0.0255, 0.8757, 0.2624], ["Hf", 0.2889, 0.8868, 0.6004], ["O", 0.1166, 0.8174, 0.6447], ["O", 0.9607, 0.7805, 0.8136], ["O", 0.0715, 0.9878, 0.9328], ["O", 0.818, 0.4695, 0.6217], ["Hf", 0.9944, 0.1458, 0.0647], ["O", 0.3036, 0.8067, 0.7798], ["O", 0.7393, 0.9513, 0.9164], ["Hf", 0.228, 0.3934, 0.6939], ["O", 0.0881, 0.1123, 0.2187], ["O", 0.964, 0.0227, 0.6881], ["Hf", 0.8651, 0.9472, 0.3115], ["O", 0.2168, 0.2982, 0.3237], ["O", 0.1748, 0.7398, 0.9725], ["O", 0.9199, 0.6605, 0.5217], ["O", 0.8301, 0.5607, 0.1575], ["O", 0.6922, 0.4234, 0.026], ["O", 0.1442, 0.2023, 0.9689], ["O", 0.4874, 0.8792, 0.0645], ["O", 0.9267, 0.4207, 0.843], ["Ta", 0.2033, 0.5854, 0.0296], ["Ta", 0.7565, 0.5761, 0.5087], ["Ta", 0.7953, 0.7727, 0.8871], ["O", 0.5629, 0.1754, 0.8646], ["O", 0.5469, 0.0876, 0.152], ["O", 0.6915, 0.9443, 0.2542], ["O", 0.2213, 0.4787, 0.8904], ["Ta", 0.9353, 0.3615, 0.6864], ["O", 0.6183, 0.9545, 0.4769], ["Hf", 0.1338, 0.8466, 0.839], ["O", 0.8954, 0.118, 0.3706], ["O", 0.4204, 0.3603, 0.4107], ["O", 0.3679, 0.013, 0.9148], ["O", 0.4608, 0.8313, 0.2981], ["O", 0.8132, 0.2396, 0.7081], ["Ta", 0.5641, 0.271, 0.0454], ["Hf", 0.2803, 0.3187, 0.9722], ["O", 0.5066, 0.1592, 0.4091], ["O", 0.0018, 0.4104, 0.3801], ["Hf", 0.8827, 0.4544, 0.0123], ["Hf", 0.579, 0.5688, 0.9323], ["O", 0.2018, 0.0186, 0.7404], ["Hf", 0.3173, 0.4567, 0.2926], ["Ta", 0.1771, 0.9621, 0.2964], ["O", 0.4128, 0.6624, 0.9765], ["Hf", 0.3219, 0.1885, 0.435], ["O", 0.9723, 0.244, 0.5456], ["O", 0.2778, 0.6372, 0.1805], ["Ta", 0.9257, 0.6982, 0.1876], ["O", 0.0358, 0.5653, 0.0581], ["O", 0.2434, 0.9155, 0.1466], ["O", 0.869, 0.9299, 0.4963], ["O", 0.596, 0.4746, 0.5293], ["O", 0.3235, 0.2683, 0.8018], ["Ta", 0.5671, 0.2981, 0.4986], ["Hf", 0.939, 0.8266, 0.6256], ["O", 0.7761, 0.6062, 0.9092], ["O", 0.5087, 0.242, 0.6398], ["Hf", 0.4193, 0.1181, 0.7527], ["O", 0.6492, 0.6991, 0.5436], ["O", 0.394, 0.2119, 0.0625], ["Hf", 0.8381, 0.1172, 0.553], ["Hf", 0.4459, 0.8371, 0.8882], ["O", 0.2219, 0.5421, 0.4181], ["Hf", 0.3758, 0.0273, 0.0941], ["Hf", 0.6993, 0.0075, 0.0853], ["Hf", 0.5307, 0.9912, 0.3308], ["O", 0.7213, 0.2399, 0.4829], ["O", 0.4772, 0.4047, 0.9713], ["O", 0.0672, 0.4715, 0.6168], ["O", 0.5815, 0.3308, 0.2024], ["Hf", 0.0488, 0.2258, 0.371], ["O", 0.8229, 0.76, 0.2965], ["O", 0.0379, 0.6391, 0.3029], ["Ta", 0.0656, 0.1063, 0.8003], ["O", 0.1561, 0.0911, 0.4315], ["O", 0.607, 0.6438, 0.1068], ["O", 0.2316, 0.8677, 0.4265], ["O", 0.715, 0.0356, 0.6735], ["Hf", 0.4455, 0.7132, 0.1687], ["O", 0.0818, 0.2717, 0.7495], ["O", 0.4806, 0.5525, 0.27], ["O", 0.5476, 0.5636, 0.7593], ["O", 0.442, 0.7813, 0.5904], ["O", 0.3662, 0.0497, 0.5794], ["O", 0.7741, 0.8033, 0.7075], ["O", 0.5088, 0.9477, 0.7518], ["Ta", 0.0582, 0.5472, 0.4454], ["O", 0.8689, 0.0295, 0.1383], ["O", 0.9376, 0.3101, 0.0992], ["O", 0.613, 0.7581, 0.8784], ["O", 0.7152, 0.1782, 0.022], ["O", 0.7477, 0.5114, 0.3586], ["O", 0.2562, 0.4268, 0.1178]]}, "structure_after_r2scan": {"lattice_angstrom": [[11.1, -0.19, 0.005], [-0.19, 10.894, 0.037], [0.005, 0.037, 11.283]], "sites_fractional": [["O", 0.9126, 0.1439, 0.8957], ["Hf", 0.6536, 0.4978, 0.2048], ["Hf", 0.6214, 0.8771, 0.6239], ["O", 0.3268, 0.5293, 0.634], ["Hf", 0.4833, 0.5997, 0.605], ["O", 0.8711, 0.785, 0.0443], ["O", 0.2479, 0.2775, 0.571], ["Hf", 0.7351, 0.1235, 0.8325], ["O", 0.3388, 0.0576, 0.2902], ["O", 0.0164, 0.8756, 0.2609], ["Hf", 0.29, 0.8756, 0.5928], ["O", 0.117, 0.8182, 0.6458], ["O", 0.963, 0.7802, 0.8143], ["O", 0.0679, 0.9842, 0.9321], ["O", 0.8203, 0.4752, 0.6181], ["Hf", 0.9929, 0.1434, 0.0652], ["O", 0.306, 0.8014, 0.7707], ["O", 0.7419, 0.9508, 0.9171], ["Hf", 0.2281, 0.3919, 0.6943], ["O", 0.083, 0.1142, 0.2206], ["O", 0.9673, 0.0215, 0.69], ["Hf", 0.8571, 0.9464, 0.3144], ["O", 0.2166, 0.3009, 0.3266], ["O", 0.1877, 0.7457, 0.9702], ["O", 0.9252, 0.6665, 0.517], ["O", 0.8338, 0.5562, 0.1575], ["O", 0.6925, 0.4179, 0.025], ["O", 0.1427, 0.2032, 0.9675], ["O", 0.4972, 0.8782, 0.061], ["O", 0.9278, 0.4292, 0.8404], ["Ta", 0.2117, 0.5876, 0.0289], ["Ta", 0.7605, 0.5811, 0.5027], ["Ta", 0.7973, 0.7742, 0.8867], ["O", 0.5585, 0.1694, 0.8666], ["O", 0.5478, 0.0874, 0.1563], ["O", 0.6858, 0.9394, 0.2556], ["O", 0.2246, 0.4796, 0.892], ["Ta", 0.9352, 0.3697, 0.6865], ["O", 0.6246, 0.9657, 0.4766], ["Hf", 0.1393, 0.8481, 0.8368], ["O", 0.8873, 0.1215, 0.3708], ["O", 0.4209, 0.3655, 0.4153], ["O", 0.3641, 0.9986, 0.9186], ["O", 0.4553, 0.836, 0.2927], ["O", 0.8132, 0.2415, 0.7099], ["Ta", 0.5657, 0.2655, 0.0463], ["Hf", 0.2863, 0.3196, 0.9715], ["O", 0.5028, 0.1629, 0.4101], ["O", 0.0037, 0.4137, 0.383], ["Hf", 0.8872, 0.4575, 0.01], ["Hf", 0.582, 0.5647, 0.9316], ["O", 0.2069, 0.0266, 0.7499], ["Hf", 0.3188, 0.46, 0.293], ["Ta", 0.1731, 0.9634, 0.2968], ["O", 0.4097, 0.6569, 0.9807], ["Hf", 0.3189, 0.1899, 0.4369], ["O", 0.9722, 0.2463, 0.5467], ["O", 0.2818, 0.6384, 0.1826], ["Ta", 0.9274, 0.7029, 0.1895], ["O", 0.0413, 0.568, 0.0554], ["O", 0.2357, 0.9148, 0.1481], ["O", 0.8674, 0.9296, 0.4977], ["O", 0.5998, 0.4764, 0.5366], ["O", 0.3229, 0.2679, 0.8016], ["Ta", 0.5665, 0.2995, 0.5037], ["Hf", 0.9394, 0.8317, 0.6296], ["O", 0.7743, 0.6028, 0.908], ["O", 0.5066, 0.2366, 0.6418], ["Hf", 0.4094, 0.1114, 0.7538], ["O", 0.6548, 0.7047, 0.5373], ["O", 0.3922, 0.2034, 0.0598], ["Hf", 0.8343, 0.1192, 0.5536], ["Hf", 0.4452, 0.8303, 0.8854], ["O", 0.2274, 0.5503, 0.4157], ["Hf", 0.3769, 0.0185, 0.0957], ["Hf", 0.693, 0.9977, 0.0855], ["Hf", 0.5307, 0.9962, 0.3329], ["O", 0.7197, 0.2433, 0.4881], ["O", 0.4778, 0.3991, 0.9679], ["O", 0.0711, 0.4773, 0.6148], ["O", 0.5758, 0.329, 0.2008], ["Hf", 0.0451, 0.2271, 0.3739], ["O", 0.8168, 0.7521, 0.2962], ["O", 0.0393, 0.6398, 0.2999], ["Ta", 0.065, 0.1089, 0.8053], ["O", 0.1502, 0.0896, 0.4312], ["O", 0.6098, 0.6408, 0.1019], ["O", 0.2233, 0.8616, 0.4231], ["O", 0.718, 0.0337, 0.6781], ["Hf", 0.4518, 0.7116, 0.1677], ["O", 0.0781, 0.2773, 0.7514], ["O", 0.4864, 0.5549, 0.2706], ["O", 0.5405, 0.5746, 0.7612], ["O", 0.4461, 0.7817, 0.5801], ["O", 0.3613, 0.0443, 0.5774], ["O", 0.7733, 0.8023, 0.7097], ["O", 0.5081, 0.944, 0.7491], ["Ta", 0.0638, 0.5545, 0.4451], ["O", 0.8629, 0.0257, 0.1399], ["O", 0.9373, 0.3094, 0.094], ["O", 0.6145, 0.7577, 0.8855], ["O", 0.713, 0.1727, 0.0215], ["O", 0.7445, 0.5066, 0.359], ["O", 0.2629, 0.4257, 0.117]]}, "run_times": ["r²SCAN and HSE06 on the channel's crystal in our DFT code (8 atoms): 120 s on 16 vCPUs (Intel Xeon).", "melt, quench and vibrations of the glass with PET-MAD, 6 runs (104 atoms): 1,465 to 3,469 s each on 4 vCPUs (AMD EPYC, Intel Xeon).", "r²SCAN relaxation of the glass in our DFT code, 6 runs (104 atoms): 164 to 480 s each on 16 vCPUs (AMD EPYC).", "levels of the glass in our DFT code, once with HSE06 and twice with dielectric-dependent PBE0, 6 runs (104 atoms): 425 to 805 s each on 16 vCPUs (AMD EPYC, Intel Xeon).", "melt and quench of the insulator on the channel with PET-MAD, 10 runs (211 atoms): 519 to 1,513 s each on 16 vCPUs (AMD EPYC, Intel Xeon).", "r²SCAN relaxation of the stack in our DFT code, 10 runs (211 atoms): 161 to 414 s each on 16 vCPUs (AMD EPYC, Intel Xeon)."]}